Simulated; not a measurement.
{"formula": "La2Pd5Sn", "space_group": "I4mm", "property": "orbital make-up of the electronic states", "method": {"name": "r²SCAN, with Löwdin's projections of the states", "program": "our DFT code", "known_error": "In our tests on 61 crystals, our DFT code and VASP agreed within 0.05 eV on a centre and 1 point on a share nine times in ten, but another choice of orbitals often changes a share by 10 to 60% of itself, and typically moves a centre by 0.1 eV, or by 0.3 for an early metal's d and 0.7 for a metal's p."}, "notes": ["Our DFT code projects the states on free atoms' orbitals, made orthogonal by Löwdin's method, and our own script averages over energy, so counts and shares are approximate.", "A shell's centre is the mean energy of the middle 80% of its filled states, over all its element's atoms, and its marks are the means around their 10% and 90% points. Its count includes its share of the bonds, so a formally empty shell has one too.", "Energies are from the Fermi level, and states are counted down to −12 eV, or −17 for La 5d, Sn 5s and Sn 5p. A shell may have gaps between its marks, so its centre is a mean and needn't be a level. Weight in a distant band can pull a mark far out, and the centre too.", "Densities of states are of both spins, and are converged to about 5%, except beside narrow peaks and in dips. Those at the Fermi level are averaged over about 0.1 eV, so beside a steep edge they take in its tail.", "The rest of the states lies in shells that aren't named, such as most elements' outer s, or in no orbital, as between the atoms. Most metals' empty p shells aren't projected on, so their neighbours' counts and shares take in part of that weight.", "The d shell of La is wide enough to take in part of the neighbours' states, so its weight in the filled states and at the Fermi level can be too high.", "The f shell of La is empty in the free atom, so its count is mixed in from other states, and its weight in the filled states and at the Fermi level depends much on the projection.", "These states are calculated without spin–orbit coupling, which would split Sn 5p."], "values": {"filled_shells": {"La 5d": {"electrons_per_atom": 1.9, "centre_eV": -2.97, "lower_mark_eV": -4.9, "upper_mark_eV": -0.7}, "La 4f": {"electrons_per_atom": 0.2, "centre_eV": -2.37, "lower_mark_eV": -4.0, "upper_mark_eV": -0.4}, "Pd 4d": {"electrons_per_atom": 9.3, "centre_eV": -3.08, "lower_mark_eV": -4.3, "upper_mark_eV": -1.7}, "Sn 5s": {"electrons_per_atom": 1.4, "centre_eV": -7.72, "lower_mark_eV": -8.4, "upper_mark_eV": -2.5}, "Sn 5p": {"electrons_per_atom": 2.9, "centre_eV": -2.54, "lower_mark_eV": -4.7, "upper_mark_eV": -0.3}}, "states_at_the_fermi_level_per_eV_per_atom": 0.12, "mean_states_per_eV_per_atom_in_ranges_from_the_fermi_level": {"−1.5 to 0 eV": 0.48, "−0.3 to 0 eV": 0.41, "0 to 0.3 eV": 0.08, "0 to 1.5 eV": 0.55}, "shares_at_the_fermi_level_percent": {"Sn 5p": 30, "Pd 4d": 23, "La 5d": 18, "La 4f": 4, "Sn 5s": 3, "the rest": 21}, "states_at_the_fermi_level_per_eV_per_atom_of_its_element": {"La 5d": 0.086, "La 4f": 0.019, "Pd 4d": 0.044, "Sn 5s": 0.032, "Sn 5p": 0.29}}, "structure": {"cell": {"a": 6.331, "c": 8.419}, "sites": [["La", "4b", 0, 0.5, 0], ["Pd", "2a", 0, 0, 0.0096], ["Pd", "8c", 0.2138, 0.2138, 0.2616], ["Sn", "2a", 0, 0, 0.6833]], "relaxed_in": "r²SCAN", "starting_structure": "a calculated one from the Alexandria database"}, "ground_state": {"method": "r²SCAN", "program": "our DFT code", "energy_above_hull_meV_per_atom": 89, "magnetic_order": "none"}, "notes_on_the_results": {"notes": ["Within 1.5 eV of the Fermi level the density of states, per eV and atom and averaged over about 0.1 eV, is highest (1.24) at +1.45 eV. Within 1.5 eV of the Fermi level it is lowest (0.072) at +0.15 eV."]}, "run_times": {"this_property": ["Our DFT code, r²SCAN single point with density of states (8 atoms, 8×8×8 k-mesh, 15×15×15 k-mesh for the density of states): 41 s on 16 vCPUs (AMD EPYC)."]}}